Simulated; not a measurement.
{"formula": "Fr3Lu(PO4)2", "space_group": "P-3m1", "property": "point defect", "of": {"defect": "Ba on Fr's site", "site": ["Fr", "2d", "1/3", "2/3", 0.2264]}, "method": {"name": "HSE06 supercell at one k-point, with the atoms held where r²SCAN left them after a search in PBEsol, and corrected for its size", "program": "VASP 6.6.1, with our DFT code for the band gap and the permittivities, and pydefect 0.10.1 for the correction", "known_error": "Twenty donors' levels were 0.13 eV from measured ones on average, but the eight deeper than 0.1 eV were 0.3 off and the worst 1.2."}, "notes": ["Charges from +1 to −1 were calculated, in a supercell of 56 atoms whose images lie 10.5 Å apart. There, at one mean-value k-point, away from Γ, VASP relaxed twelve defect structures with PBEsol, and then, with r²SCAN, the best at each charge that the defect held. A relaxation stops, often at its first step in the second functional, once it is predicted to gain under 4 meV more in the first or 8 meV in the second, and that gain is counted. One that runs out of steps may have up to 50 meV left. The size correction (after Kumagai and Oba) uses a static permittivity of 9.5 to 11.4 by axis. Of two sites it is on the one that is lowest at a charge of +1, by 1.34 eV in PBEsol. Its other charges were started only there, and on another site its levels may differ.", "VASP then ran HSE06 on four of the defect's structures and on the perfect cell, with the atoms held. Those are the states that were stable in r²SCAN or might become so, and the hybrid hasn't tested any other charge. The valence-band top is the perfect cell's highest level, moved by r²SCAN's step from its k-point to the true top, and the gap of 6.1 eV is HSE06's by our DFT code. These values leave out spin–orbit coupling, which hardly changes the ground state's gap.", "Only the nearest neighbours are listed, so longer bonds may be left out.", "The remaining notes are on the crystal's structure and ground state.", "Nearly all the compounds of Fr from which the hull is built are copies of like elements' compounds, so a missing competing phase is likelier than usual.", "The gap in r²SCAN is typically 20 to 30% too narrow, by our tests."], "caution": "Some of these results are doubtful; see the notes after them.", "structure": {"cell": {"a": 5.768, "c": 8.76}, "sites": [["Fr", "1a", 0, 0, 0], ["Fr", "2d", "1/3", "2/3", 0.2264], ["Lu", "1b", 0, 0, 0.5], ["P", "2d", "1/3", "2/3", 0.6967], ["O", "2d", "1/3", "2/3", 0.8714], ["O", "6i", 0.1865, 0.8135, 0.6382]], "relaxed_in": "r²SCAN", "starting_structure": "a guess, made by putting other elements into a known structure and scaling its cell"}, "values": {"host_band_gap_eV": 6.08, "stable_charges": [1, 0], "further_charges_may_be_stable": true, "transition_levels": [{"charges": "+1/0", "above_valence_band_eV": null, "below_conduction_band_eV": null}]}, "ground_state": {"method": "r²SCAN", "program": "our DFT code", "energy_above_hull_meV_per_atom": 0, "magnetic_order": "none"}, "notes_on_the_results": {"notes": ["As the Fermi level rises through the gap, the defect's charge goes from +1 to 0. (+1/0) isn't settled: at a charge of 0, the study in r²SCAN, with self-interaction taken out, traps its electron, and the hybrid binds it less than that study does, and by under 0.6 eV if at all, on a structure from that study. Whatever that state's energy, the charges +1 and −1 cross 5.97 eV above the valence-band top and 0.12 eV below the conduction-band bottom, so the donor level is at least that deep. It isn't known whether the defect can turn negative.", "Counting from the valence-band top, the study from r²SCAN's energies, in the same gap, has (+1/0) at 5.36 eV. That study's energy at a charge of 0 isn't plain r²SCAN's, whose self-interaction tends to spread a carrier. The trapped electron's energy is taken from its orbital, as calculated in the same structure without that carrier. Not all of that study's levels are settled.", "At a charge of +1, it has 9 O at 2.79 to 2.98 Å and 4 P at 3.18 to 3.32 Å, where Fr had 10 O at 3.11 to 3.44 Å and 3 P at 3.40 Å (of which 4 O are now 3.80 to 4.04 Å away), and lies 1.0 Å off the site.", "With self-interaction taken out, the study in r²SCAN traps an electron 0.72 eV from the conduction-band bottom, at a charge of 0. Methods can differ by half an eV or more on such a carrier, even on one structure.", "At a charge of −1 the extra electrons spread widely from each of the search's usual starting structures that settled in PBEsol, whose conduction band lies too low. So four distorted starting structures were relaxed again at a k-point where that band lies 0.74 eV higher. The lowest structure that kept those electrons localised was relaxed in r²SCAN at the usual k-point, and kept them there too.", "These further numbers aren't settled. A state at a charge of 0 isn't counted, since a carrier is bound less than in r²SCAN with its self-interaction taken out. If it is counted, then by HSE06's own states, at +1, 0 and −1, (+1/0) lies 0.31 eV below the conduction-band bottom.", "No starting structure put a second electron into the first one's distortion, so a state with two may lie lower than any here, which would deepen its level or add one.", "HSE06 often makes so wide a gap too narrow, by a few tenths of an eV or, in the widest, by over 2 eV, so levels may lie further from one edge or both than is given, and one just inside the true gap may be missed."]}, "run_times": {"this_property": ["Our DFT code, r²SCAN single point (14 atoms, 48 k-points): 12 s on 4 vCPUs (Intel Xeon).", "Our DFT code, HSE06 single point with band energies (14 atoms, 36 k-points, bands at 2 k-points): 2.6 min on 16 vCPUs (Intel Xeon).", "Our DFT code, r²SCAN single point with band energies (14 atoms, 100 k-points, bands at 4 k-points): 16 s on 4 vCPUs (Intel Xeon).", "Our DFT code, r²SCAN DFPT Γ-point phonons, permittivity and Born charges with their ground state (14 atoms, 48 k-points, 4×4×4 k-mesh for the field's response in a reduced basis): 3.2 min on 16 vCPUs (AMD EPYC).", "pydefect, finite-size charge corrections, 17 runs: 2 to 3 s each on 4 vCPUs, summing to 40 s.", "Its runs, timed or not, include those on the perfect crystal, and the semilocal search for the defect's structures."]}}